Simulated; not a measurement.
{"formula": "Sc2Ni4ZnGe3", "space_group": "P-4m2", "property": "magnetic ground state among collinear orders", "method": {"name": "r²SCAN", "program": "dft", "known_error": "On metals of V to Ni other than oxides and halides in our tests, it told rightly whether a magnet has a net moment or is an antiferromagnet in 82 of 96, made strong magnets' net moments 14% too large on average, and gave moments to 13 of 22 that have no magnetic order. Its competing phases and elements may have used any of our builds. Put on one zero, their energies agreed within 0.13 meV per atom in nine of ten, but about one magnetic run in fifty ended in another state."}, "notes": ["The moments are spins alone, and a site's is that within a sphere whose radius is about 0.4 of its atom's shortest bond.", "A label such as Ni1 counts that element's sites, in the structure's order.", "Plain r²SCAN's moments in the antiferromagnetic metals that we tested were about right where the measured ones are large, but 1 to 2 μB too high where those are about 2 μB or less. Plain r²SCAN also gives moments, small or large, to many metals that have no magnetic order."], "caution": "Some of these results are doubtful; see the notes after them.", "structure": {"cell": {"a": 3.842, "c": 9.927}, "sites": [["Sc", "2g", 0, 0.5, 0.2527], ["Ni", "1a", 0, 0, 0], ["Ni", "1b", 0.5, 0.5, 0], ["Ni", "2g", 0, 0.5, 0.6386], ["Zn", "1c", 0.5, 0.5, 0.5], ["Ge", "1d", 0, 0, 0.5], ["Ge", "2g", 0, 0.5, 0.8636]], "relaxed_in": "r²SCAN", "starting_structure": "a calculated one from the Alexandria database"}, "values": {"magnetic_order": "antiferromagnetic", "kind_of_order_is_decided_in_this_method": false, "net_moment_μB_per_formula_unit": 0.0, "site_moments_μB": {"Sc": [0.03, -0.03], "Ni1": [0.33, -0.33], "Ni2": [0.32, -0.32]}, "list_of_orders": [{"order": "the ground state's order (spins opposed in all of the Ni1–Ni1 pairs at 9.93 Å)", "energy_meV_per_magnetic_atom": -0.6}, {"order": "parallel spins", "energy_meV_per_magnetic_atom": 0}, {"order": "no moments", "energy_meV_per_magnetic_atom": 5.7}]}, "ground_state": {"method": "r²SCAN", "program": "dft", "energy_above_hull_meV_per_atom": 68}, "notes_on_the_results": {"notes": ["By their coarse meshes of k-points, the list's energies can be several meV off.", "The magnetic order is undecided, since the lowest states are too close to rank with confidence. One of them has a net moment of 0.7 μB per formula unit, and the values are for another. Spins are parallel out to 9.80 Å, and opposed in all of the Ni1–Ni1 pairs at 9.93 Å and in all of the Ni2–Ni2 pairs at 9.93 Å. The spins form alternating (001) layers, 9.9 Å apart. DFT often gives a metal weak moments that the real one lacks, so this one's may not be real.", "This is the lowest state found from ten collinear starts. The list's distances and energies, per magnetic atom, are from rougher runs with fewer k-points, on the structure relaxed from parallel spins. With the full k-points, and relaxed only where that promised a gain, this state lies 0.5 meV per magnetic atom below parallel spins. Relaxing this order promised next to no gain, so its structure is the one to which the parallel start relaxed. The atoms that count as magnetic here are half of the Ni."]}}